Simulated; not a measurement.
{"formula": "Y5PtIn4", "space_group": "P4/mmm", "property": "electric field gradients and quadrupole couplings", "method": {"name": "r²SCAN", "program": "dft", "known_error": "These runs use the DFT code's usual PAW data, as the ground state did."}, "notes": ["The gradients are for atoms at rest. Vzz is the tensor's principal value of largest size. A coupling is the size of eQVzz/h, for the isotope's tabulated quadrupole moment Q (Stone, IAEA, INDC(NDS)-0833, 2021). A site's number counts its element's sites in the structure's order.", "Spin–orbit coupling is left out, which can move the gradients at and beside Pt and In. In our tests it moved some heavy elements' by next to nothing, and Bi's in Bi₂Se₃ by over half.", "We haven't compared a gradient at Pt with measurement, so the known error doesn't cover it.", "The gradients are those of the magnetic state, whose order, uneven filling of the orbitals or slight distortion can give a site a gradient or an asymmetry that the structure's symmetry forbids. Where it makes a site's atoms differ, the largest is given. An NQR line leaves out the hyperfine field of that order, which would split it."], "caution": "Some of these results are doubtful; see the notes after them.", "values": {"sites": {"Y1": {"Vzz_1e21_V_per_m2": 0.65, "asymmetry": 0.0}, "Y2": {"Vzz_1e21_V_per_m2": 0.63, "asymmetry": 0.0}, "Y3": {"Vzz_1e21_V_per_m2": 1.18, "asymmetry": 0.0}, "Pt": {"Vzz_1e21_V_per_m2": 4.65, "asymmetry": 0.0, "Vzz_axis": "along c"}, "In1": {"Vzz_1e21_V_per_m2": -11.3, "asymmetry": 0.0, "isotope": "115In", "quadrupole_coupling_size_MHz": 211, "highest_NQR_line_MHz": 35.2}, "In2": {"Vzz_1e21_V_per_m2": -10.1, "asymmetry": 0.0, "isotope": "115In", "quadrupole_coupling_size_MHz": 188, "highest_NQR_line_MHz": 31.3}}}, "structure": {"cell": {"a": 3.511, "c": 20.637}, "sites": [["Y", "1a", 0, 0, 0], ["Y", "2g", 0, 0, 0.2086], ["Y", "2g", 0, 0, 0.4181], ["Pt", "1d", 0.5, 0.5, 0.5], ["In", "2h", 0.5, 0.5, 0.1042], ["In", "2h", 0.5, 0.5, 0.3116]], "relaxed_in": "r²SCAN", "starting_structure": "a calculated one from the Alexandria database"}, "ground_state": {"method": "r²SCAN", "program": "dft", "energy_above_hull_meV_per_atom": 48, "magnetic_order": "ferrimagnetic", "kind_of_order_is_decided_in_this_method": false}, "notes_on_the_results": {"notes": ["At Pt, a coarser mesh of k-points changes the gradient by 8%.", "By Löwdin's projections in the DFT code, Pt's d orbitals hold 9.03 electrons, and dxy + dx²−y² − (dxz + dyz)/2 − dz² is −0.03, with z along the axis of Vzz. These counts move charge from anions to cations, so they compare only between sites with like neighbours, and to about 0.03 electron. A positive imbalance makes Vzz more positive, but uneven p orbitals, which aren't counted, often outweigh it.", "The gradient at Pt is what is left of large parts that cancel.", "At Y1, Y2, Y3, In1 and In2, a coarser mesh of k-points may change the gradient by up to a quarter, or by 0.04 × 10²¹ V/m² where it is small.", "The remaining notes are on the crystal's structure and ground state.", "The magnetic order is undecided, since the lowest states are too close to rank with confidence. DFT often gives a metal weak moments that the real one lacks, so this one's may not be real."]}, "run_times": {"this_property": ["r²SCAN single point with electric field gradients (10 atoms, 1,734 k-points, spin-polarised): 69 s on 16 vCPUs (Intel Xeon).", "r²SCAN single point with electric field gradients on a coarser k-mesh as a check (10 atoms, 784 k-points, spin-polarised): 4.5 min on 4 vCPUs (Intel Xeon).", "r²SCAN single point (10 atoms, 392 k-points, spin-polarised): 95 s on 16 vCPUs (Intel Xeon).", "Together these used 62 vCPU-minutes."]}}